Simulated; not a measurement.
{"material": "amorphous Y₀.₈Ti₀.₂O₁.₆ on GaN", "family": "amorphous insulators on GaN and silicon carbide", "design": {"channel": "GaN", "host": "Y", "guest": "Ti", "share": 0.2, "nitrogen": 0}, "what": "one cell of amorphous Y₀.₈Ti₀.₂O₁.₆", "formula": "Ti8Y32O64", "method": "Quenched from the melt with the learned potential PET-MAD, which also gave the vibrations, and relaxed with its cell in r²SCAN (our DFT code). The gap with vibrations is from one snapshot, so its difference from the gap at rest is noisy. A gap is at Γ. It passes over one filled level for every 20 anions, and up to as many empty ones that are spread over fewer than ten atoms. The optical permittivity is from r²SCAN in VASP.", "check_against_measurements": {"summary": "Barriers for holes were compared with 18 photoemission values from three groups, mostly of simple oxides on GaN. A change of insulator within one group's values was 0.63 eV off, against 1.03 eV for predicting no change, but among the metal oxides alone it was hardly better than predicting no change. Barriers for electrons failed the same check (1.6 eV off, no better than no change), and oxynitrides, the interface's own dipole and the other properties are unchecked.", "properties": {"barrier for holes": {"bar": "missed, with an error in a change of 0.63 eV, where 0.5 was allowed and predicting no change gives 1.03", "least_change_taken_as_resolved": "0.65 eV"}}, "failed": {"barrier for electrons": "an error in a change of 1.63 eV, against a bar of 0.50 and 1.60 for predicting no change"}}, "known_limit": "Against 12 measured cases on GaN and SiC, ten of this method's conduction edges were within about 0.8 eV, as often high as low. MgO's was about 3 eV too low, and that of an oxide of Al and Ti 1.5 eV too high. So a change in the barrier for electrons between insulators was no better than predicting none.", "caveats": ["By our own rule, a cell is partly crystallised if its cations' strongest Bragg peak is over half a perfect crystal's. Glassy ones have 0.15 to 0.4 of it, and some lie between.", "The hybrid's gaps of these glasses can miss those of real films by about 2 eV either way. Silica's is 9.9 eV against a measured 8.9 (Afanas'ev and Stesmans, 2000), and MgO's barriers on GaN are 2.3 eV for holes and 0.1 for electrons, against a measured 1.2 and 2.8 (Supardan and colleagues, 2019)."], "quench_ps": 14.1, "partly_crystallised": false, "density_g_cm3": 4.699, "optical_permittivity_zz": 3.893, "gap_ev": {"r2scan": 3.989, "hse06": 5.121, "dielectric_dependent_pbe0": 5.871, "dielectric_dependent_pbe0_with_vibrations": 5.474}, "cations": {"Ti": {"anions_around": 4.75, "median_bond_angstrom": 1.864}, "Y": {"anions_around": 6.5, "median_bond_angstrom": 2.309}}, "largest_force_left_ev_angstrom": 0.06, "structure_from_learned_potential": {"lattice_angstrom": [[11.453, 0.0, 0.0], [0.0, 11.453, 0.0], [0.0, 0.0, 11.453]], "sites_fractional": [["O", 0.5238, 0.6556, 0.7759], ["O", 0.1741, 0.3624, 0.1483], ["Y", 0.8426, 0.0721, 0.1327], ["O", 0.1277, 0.3229, 0.7788], ["Ti", 0.111, 0.3134, 0.4247], ["Y", 0.5683, 0.254, 0.1297], ["O", 0.6353, 0.9758, 0.5733], ["O", 0.1463, 0.0459, 0.7541], ["Y", 0.0958, 0.7007, 0.9293], ["O", 0.9004, 0.0915, 0.5566], ["O", 0.2444, 0.2444, 0.9681], ["Y", 0.9766, 0.0339, 0.3877], ["Y", 0.0159, 0.4826, 0.7345], ["O", 0.7213, 0.7172, 0.2944], ["O", 0.7957, 0.9674, 0.3057], ["Y", 0.0417, 0.1828, 0.6548], ["Y", 0.8164, 0.4544, 0.985], ["O", 0.0713, 0.3621, 0.5682], ["Y", 0.3298, 0.1392, 0.3885], ["O", 0.9735, 0.6141, 0.5792], ["Y", 0.8136, 0.6267, 0.4549], ["Y", 0.8862, 0.7897, 0.2153], ["Ti", 0.0354, 0.9954, 0.8625], ["Ti", 0.3551, 0.8876, 0.9556], ["O", 0.6823, 0.2267, 0.2963], ["Y", 0.0521, 0.5336, 0.1861], ["O", 0.5117, 0.1753, 0.4626], ["O", 0.6895, 0.335, 0.6185], ["Y", 0.2619, 0.9181, 0.6645], ["O", 0.2965, 0.8003, 0.8276], ["O", 0.1807, 0.6015, 0.0591], ["Y", 0.8112, 0.7693, 0.9238], ["O", 0.9361, 0.1655, 0.2736], ["Ti", 0.4003, 0.8288, 0.425], ["O", 0.7212, 0.6136, 0.949], ["O", 0.1168, 0.8869, 0.945], ["Y", 0.2877, 0.3739, 0.6527], ["Ti", 0.3568, 0.1511, 0.8812], ["O", 0.7524, 0.4613, 0.3815], ["O", 0.1721, 0.5725, 0.8023], ["O", 0.6912, 0.8823, 0.8089], ["Ti", 0.2585, 0.2346, 0.136], ["Y", 0.3653, 0.5075, 0.4044], ["O", 0.9314, 0.1213, 0.8044], ["Y", 0.6553, 0.5486, 0.2226], ["O", 0.3513, 0.0268, 0.5429], ["O", 0.6487, 0.3979, 0.8395], ["Y", 0.6053, 0.3449, 0.4346], ["O", 0.2559, 0.5647, 0.5599], ["O", 0.6657, 0.6224, 0.5782], ["O", 0.4188, 0.7928, 0.588], ["O", 0.2026, 0.1169, 0.23], ["Y", 0.3395, 0.6439, 0.1587], ["Y", 0.5992, 0.838, 0.1758], ["O", 0.6728, 0.1363, 0.7682], ["O", 0.3974, 0.233, 0.214], ["O", 0.016, 0.0724, 0.0138], ["O", 0.2149, 0.5821, 0.3029], ["O", 0.8782, 0.352, 0.7964], ["Y", 0.8503, 0.3326, 0.2595], ["O", 0.2999, 0.034, 0.9962], ["O", 0.8536, 0.2653, 0.0602], ["O", 0.3851, 0.4694, 0.7864], ["Y", 0.2322, 0.4458, 0.9465], ["Y", 0.5751, 0.4918, 0.6819], ["O", 0.7666, 0.8777, 0.0758], ["O", 0.6548, 0.0864, 0.0917], ["O", 0.385, 0.4978, 0.0426], ["O", 0.954, 0.7122, 0.055], ["O", 0.0187, 0.3975, 0.3299], ["Y", 0.5403, 0.5475, 0.9532], ["O", 0.2943, 0.8204, 0.0891], ["Y", 0.131, 0.6798, 0.4514], ["Ti", 0.9596, 0.7533, 0.668], ["O", 0.4275, 0.6943, 0.3499], ["Y", 0.5001, 0.1043, 0.6407], ["O", 0.4604, 0.4222, 0.5523], ["Y", 0.3343, 0.6459, 0.7206], ["O", 0.2463, 0.8414, 0.4137], ["O", 0.9766, 0.668, 0.3363], ["O", 0.0207, 0.9196, 0.2394], ["Y", 0.6472, 0.0458, 0.3905], ["O", 0.3663, 0.2173, 0.7311], ["O", 0.4874, 0.1896, 0.9523], ["Y", 0.0082, 0.2583, 0.9396], ["O", 0.9366, 0.8868, 0.7929], ["O", 0.8554, 0.5008, 0.165], ["O", 0.0177, 0.4511, 0.9623], ["O", 0.8305, 0.809, 0.5939], ["Y", 0.1542, 0.9632, 0.1198], ["O", 0.9414, 0.6601, 0.8027], ["O", 0.5361, 0.6679, 0.1206], ["Ti", 0.7322, 0.2905, 0.7608], ["O", 0.2714, 0.3277, 0.432], ["O", 0.4992, 0.9324, 0.3302], ["Y", 0.6102, 0.785, 0.6573], ["O", 0.515, 0.4476, 0.3046], ["O", 0.6391, 0.4211, 0.0774], ["O", 0.4244, 0.0058, 0.8071], ["Y", 0.6031, 0.0212, 0.9216], ["O", 0.1205, 0.1535, 0.4661], ["O", 0.1042, 0.8077, 0.6179], ["Y", 0.8017, 0.9987, 0.6875], ["O", 0.5058, 0.8802, 0.0039]]}, "structure_after_r2scan": {"lattice_angstrom": [[11.42, -0.129, -0.058], [-0.129, 11.661, 0.117], [-0.058, 0.117, 11.287]], "sites_fractional": [["O", 0.5286, 0.6532, 0.7743], ["O", 0.1642, 0.3524, 0.1366], ["Y", 0.8414, 0.0688, 0.1324], ["O", 0.1311, 0.3244, 0.7875], ["Ti", 0.1137, 0.3226, 0.4269], ["Y", 0.571, 0.246, 0.1222], ["O", 0.635, 0.9759, 0.5713], ["O", 0.1404, 0.05, 0.7458], ["Y", 0.1059, 0.7092, 0.9296], ["O", 0.8963, 0.0968, 0.5561], ["O", 0.2676, 0.2482, 0.9678], ["Y", 0.9755, 0.0419, 0.3896], ["Y", 0.0189, 0.4849, 0.7396], ["O", 0.7241, 0.7137, 0.294], ["O", 0.794, 0.9685, 0.307], ["Y", 0.0339, 0.1925, 0.658], ["Y", 0.8108, 0.4502, 0.9792], ["O", 0.0793, 0.3699, 0.5724], ["Y", 0.3248, 0.147, 0.3927], ["O", 0.9725, 0.616, 0.5813], ["Y", 0.8129, 0.6209, 0.4547], ["Y", 0.8881, 0.7948, 0.2188], ["Ti", 0.0355, 0.9976, 0.8613], ["Ti", 0.3497, 0.8897, 0.9587], ["O", 0.6785, 0.2294, 0.2938], ["Y", 0.0461, 0.5418, 0.1902], ["O", 0.5097, 0.1743, 0.4604], ["O", 0.6808, 0.3308, 0.6142], ["Y", 0.2612, 0.9211, 0.6716], ["O", 0.296, 0.7958, 0.8317], ["O", 0.1763, 0.5978, 0.06], ["Y", 0.8136, 0.7667, 0.9258], ["O", 0.9316, 0.1678, 0.2698], ["Ti", 0.3975, 0.8307, 0.4236], ["O", 0.7225, 0.6116, 0.9555], ["O", 0.1277, 0.8957, 0.9408], ["Y", 0.2906, 0.3732, 0.6577], ["Ti", 0.3645, 0.1498, 0.8808], ["O", 0.7523, 0.4585, 0.3792], ["O", 0.1749, 0.575, 0.8078], ["O", 0.69, 0.8781, 0.8092], ["Ti", 0.2594, 0.2339, 0.1343], ["Y", 0.3676, 0.5153, 0.4094], ["O", 0.9289, 0.1175, 0.8081], ["Y", 0.6583, 0.5479, 0.2167], ["O", 0.3478, 0.024, 0.5401], ["O", 0.6594, 0.3936, 0.8379], ["Y", 0.5982, 0.3453, 0.4298], ["O", 0.2582, 0.5668, 0.5641], ["O", 0.6657, 0.6199, 0.5768], ["O", 0.4174, 0.7945, 0.589], ["O", 0.2056, 0.1142, 0.2317], ["Y", 0.3389, 0.6444, 0.1594], ["Y", 0.5996, 0.8346, 0.1814], ["O", 0.6744, 0.1304, 0.7657], ["O", 0.3996, 0.2385, 0.2132], ["O", 0.0193, 0.0717, 0.0165], ["O", 0.2129, 0.5807, 0.3064], ["O", 0.8837, 0.3376, 0.7742], ["Y", 0.8473, 0.3312, 0.2579], ["O", 0.305, 0.0359, 0.0011], ["O", 0.8442, 0.262, 0.0539], ["O", 0.3897, 0.4698, 0.7895], ["Y", 0.2272, 0.4449, 0.9509], ["Y", 0.5768, 0.4893, 0.6838], ["O", 0.7664, 0.8763, 0.0744], ["O", 0.6512, 0.0755, 0.0995], ["O", 0.3806, 0.5031, 0.0446], ["O", 0.9619, 0.7225, 0.0593], ["O", 0.0161, 0.3993, 0.3301], ["Y", 0.5374, 0.5475, 0.9541], ["O", 0.2861, 0.8176, 0.0916], ["Y", 0.1322, 0.679, 0.4552], ["Ti", 0.9598, 0.7529, 0.669], ["O", 0.4271, 0.6998, 0.3491], ["Y", 0.5015, 0.1001, 0.6392], ["O", 0.4602, 0.4215, 0.5538], ["Y", 0.3373, 0.6468, 0.7232], ["O", 0.2436, 0.8374, 0.4052], ["O", 0.9771, 0.6671, 0.3351], ["O", 0.0185, 0.9267, 0.2461], ["Y", 0.6451, 0.0489, 0.3857], ["O", 0.3701, 0.2147, 0.7271], ["O", 0.5025, 0.1822, 0.9439], ["Y", 0.0023, 0.2563, 0.9412], ["O", 0.9382, 0.8862, 0.7943], ["O", 0.8547, 0.4966, 0.1598], ["O", 0.0069, 0.4476, 0.9488], ["O", 0.8293, 0.8083, 0.5959], ["Y", 0.1552, 0.9626, 0.1246], ["O", 0.9445, 0.662, 0.8068], ["O", 0.5365, 0.6676, 0.1183], ["Ti", 0.7318, 0.284, 0.755], ["O", 0.2743, 0.3339, 0.43], ["O", 0.5019, 0.9297, 0.3294], ["Y", 0.6127, 0.7823, 0.6528], ["O", 0.5131, 0.4608, 0.3068], ["O", 0.6337, 0.4174, 0.0765], ["O", 0.4197, 0.0026, 0.8065], ["Y", 0.6051, 0.0119, 0.9231], ["O", 0.1167, 0.1658, 0.4682], ["O", 0.1073, 0.8054, 0.6209], ["Y", 0.8015, 0.9956, 0.6874], ["O", 0.4999, 0.8793, 0.0092]]}, "run_times": ["r²SCAN and HSE06 on the channel's crystal in our DFT code (4 atoms): 11 s on 16 vCPUs (Intel Xeon).", "melt, quench and vibrations of the glass with PET-MAD, 6 runs (104 atoms): 2,164 to 2,673 s each on 4 vCPUs (AMD EPYC).", "r²SCAN relaxation of the glass in our DFT code, 6 runs (104 atoms): 203 to 1,506 s each on 16 vCPUs (AMD EPYC, Intel Xeon).", "levels of the glass in our DFT code, once with HSE06 and twice with dielectric-dependent PBE0, 6 runs (104 atoms): 273 to 730 s each on 16 vCPUs (AMD EPYC, Intel Xeon).", "melt and quench of the insulator on the channel with PET-MAD, 10 runs (281 atoms): 1,304 to 1,877 s each on 16 vCPUs (AMD EPYC).", "r²SCAN relaxation of the stack in our DFT code, 10 runs (371 atoms): 334 to 1,432 s each on 16 vCPUs (AMD EPYC, Intel Xeon)."]}